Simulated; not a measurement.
{"formula": "BaAc2NpN5", "space_group": "Immm", "property": "a calculation that gave no result", "of": {"calculation": "an absorption spectrum with spin–orbit coupling", "settings": {"gap": "HSE06", "wavelength": 589, "thickness": 500}}, "method": {"name": "an absorption spectrum with spin–orbit coupling, for the crystal as relaxed in r²SCAN", "program": "dft"}, "notes": ["The remaining notes are on the crystal's structure and ground state.", "The ground state's two gaps alone don't show whether spin–orbit coupling has inverted the bands.", "With spin–orbit coupling a gap in r²SCAN is usually too narrow, unless the bands are inverted, so it needn't be nearer the real one than the gap without."], "caution": "The crystal's structure or ground state is in some doubt; see the notes after the results.", "structure": {"cell": {"a": 4.232, "b": 6.399, "c": 12.32}, "sites": [["Ba", "2a", 0, 0, 0], ["Ac", "4j", 0.5, 0, 0.2809], ["Np", "2c", 0.5, 0.5, 0], ["N", "2d", 0.5, 0, 0.5], ["N", "8l", 0, 0.2236, 0.3722]], "relaxed_in": "r²SCAN", "starting_structure": "a calculated one from the Alexandria database"}, "ground_state": {"method": "r²SCAN", "program": "dft", "energy_above_hull_meV_per_atom": 69, "magnetic_order": "none"}, "notes_on_the_results": {"notes": ["With spin–orbit coupling r²SCAN's bands have no gap, against 0.35 eV without it, and a metal's spectrum with the coupling hasn't been set up here.", "The remaining notes are on the crystal's structure and ground state.", "In r²SCAN, a gap as narrow as this crystal's is often half the real one, or less."]}, "run_times": {"this_calculation": ["r²SCAN single point (9 atoms, 72 k-points): 11 s on 4 vCPUs (Intel Xeon).", "r²SCAN+SOC single point with band energies (9 atoms, 120 k-points, with a search for the band edges over many further k-points): 93 s on 16 vCPUs (Intel Xeon).", "Together these used 26 vCPU-minutes."]}}